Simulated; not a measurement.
{"formula": "Hf2Ni3P3", "space_group": "Pnma", "property": "electric field gradients and quadrupole couplings", "method": {"name": "r²SCAN", "program": "our DFT code", "known_error": "In our tests on 74 crystals, 83 quadrupole couplings of various elements lay typically 10% from the measured ones, and within 25% four times in five, though small ones can be far off."}, "notes": ["The gradients are for atoms at rest. Vzz is the tensor's principal value of largest size. A coupling is the size of eQVzz/h, for the isotope's tabulated quadrupole moment Q (Stone, IAEA, INDC(NDS)-0833, 2021). A site's number counts its element's sites in the structure's order.", "Spin–orbit coupling is left out, which can move the gradients at and beside Hf. In our tests it moved some heavy elements' by next to nothing, and Bi's in Bi₂Se₃ by over half."], "caution": "Some of these results are doubtful; see the notes after them.", "values": {"sites": {"Hf1": {"Vzz_1e21_V_per_m2": -9.8, "asymmetry": 0.55, "Vzz_axis": "towards a neighbouring Ni", "isotope": "177Hf", "quadrupole_coupling_size_MHz": 798, "highest_NQR_line_MHz": 166}, "Hf2": {"Vzz_1e21_V_per_m2": 7.07, "asymmetry": 0.11, "Vzz_axis": "at 48° to its shortest bond (to P)", "isotope": "177Hf", "quadrupole_coupling_size_MHz": 576, "highest_NQR_line_MHz": 123}, "Ni1": {"Vzz_1e21_V_per_m2": 0.99, "asymmetry": 0.15, "isotope": "61Ni", "quadrupole_coupling_size_MHz": 3.86, "highest_NQR_line_MHz": 1.94}, "Ni2": {"Vzz_1e21_V_per_m2": 2.93, "asymmetry": 0.24, "isotope": "61Ni", "quadrupole_coupling_size_MHz": 11.5, "highest_NQR_line_MHz": 5.8}, "Ni3": {"Vzz_1e21_V_per_m2": 2.16, "asymmetry": 0.06, "isotope": "61Ni", "quadrupole_coupling_size_MHz": 8.46, "highest_NQR_line_MHz": 4.23}, "P1": {"Vzz_1e21_V_per_m2": -2.12, "asymmetry": 0.2}, "P2": {"Vzz_1e21_V_per_m2": 2.22, "asymmetry": 0.9}, "P3": {"Vzz_1e21_V_per_m2": 1.83, "asymmetry": 0.51}}}, "structure": {"cell": {"a": 12.212, "b": 3.591, "c": 9.953}, "sites": [["Hf", "4c", 0.0042, 0.25, 0.1644], ["Hf", "4c", 0.2901, 0.25, 0.0737], ["Ni", "4c", 0.018, 0.25, 0.5958], ["Ni", "4c", 0.283, 0.25, 0.3659], ["Ni", "4c", 0.3349, 0.25, 0.7755], ["P", "4c", 0.1015, 0.25, 0.3973], ["P", "4c", 0.1453, 0.25, 0.762], ["P", "4c", 0.3729, 0.25, 0.555]], "relaxed_in": "r²SCAN", "starting_structure": "a calculated one from the Materials Project"}, "ground_state": {"method": "r²SCAN", "program": "our DFT code", "energy_above_hull_meV_per_atom": 0, "magnetic_order": "none"}, "notes_on_the_results": {"notes": ["The gradient at Ni1, Ni2 and Ni3 is less sure than the known error says. In our repeats of gradients over 0.3 × 10²¹ V/m² that passed our other checks, our DFT code's and VASP's sizes differed by over a quarter at 17 of 48 sites of Ni and 12 of 44 of Ir, against 4% of all others.", "At Ni1, Ni2, Ni3, P1, P2 and P3, a coarser mesh of k-points may change the gradient by up to a quarter, or by 0.04 × 10²¹ V/m² where it is small.", "Where the asymmetry is near 1, Vzz's sign and axis say little."]}, "run_times": {"this_property": ["Our DFT code, r²SCAN single point with electric field gradients, 2 runs (32 atoms): 46 s (144 k-points) and 68 s (240 k-points) on 16 vCPUs (AMD EPYC)."]}}